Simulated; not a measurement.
{"formula": "Ba3SmIr2O9", "space_group": "P6_3/mmc", "property": "plasma frequency and Fermi velocity", "method": {"name": "r²SCAN", "program": "Our DFT code and BoltzTraP2 26.3.1", "known_error": "In our tests on 28 metals, its plasma frequencies missed the measured ones by 13% in the median and were mostly too high, most of all in the magnets Fe and FeSn, at 1.7 and 2.6 times the measured."}, "notes": ["BoltzTraP2 interpolated the bands from 260 irreducible k-points. The sums over the Fermi surface are at 300 K, without spin–orbit coupling. The plasma frequency is Drude's, unscreened. All electrons are taken to have one mean free path λ, which isn't calculated. Correlations that make electrons heavier are left out.", "These are the figures of the magnetic order that is given, and can change much with that order.", "The remaining notes are on the crystal's structure and ground state.", "Sm is calculated as trivalent, with its 4f electrons held in the core, so their moment and levels are left out. Its PAW file is pslibrary's, regenerated with an added f projector that was set by agreement with VASP.", "Without a U, r²SCAN can turn an insulating oxide or halide with moments into a metal.", "The ground state's values with spin–orbit coupling are our DFT code's without it, plus the changes that VASP finds in r²SCAN, since our DFT code can't add it with our PAW files that hold 4f electrons in the core.", "r²SCAN can give a metal moments that are too large, or that the real one lacks, and can choose the wrong order."], "caution": "The crystal's structure or ground state is in some doubt; see the notes after the results.", "values": {"plasma_frequency_eV": 0.63, "rms_fermi_velocity_1e5_m_per_s": 0.97, "resistivity_times_mean_free_path_1e-16_ohm_m2": 132, "lowest_plasma_frequency_eV": 0.61, "highest_plasma_frequency_eV": 0.67, "resistivity_times_mean_free_path_along_best_axis_1e-16_ohm_m2": 123, "resistivity_times_mean_free_path_along_worst_axis_1e-16_ohm_m2": 137, "spin_polarisation_of_current_percent": -72}, "structure": {"cell": {"a": 5.925, "c": 14.725}, "sites": [["Ba", "2b", 0, 0, 0.25], ["Ba", "4f", "1/3", "2/3", 0.0962], ["Sm", "2a", 0, 0, 0], ["Ir", "4f", "1/3", "2/3", 0.666], ["O", "6h", 0.5086, 0.0172, 0.25], ["O", "12k", 0.1783, 0.3566, 0.5898]], "relaxed_in": "r²SCAN", "starting_structure": "a calculated one from the Materials Project"}, "ground_state": {"method": "r²SCAN", "program": "our DFT code", "energy_above_hull_meV_per_atom": 0, "magnetic_order_without_4f_moments": "ferromagnetic", "kind_of_order_is_decided_in_this_method": false}, "notes_on_the_results": {"notes": ["The plasma frequency is 0.61 eV in the ab plane and 0.67 along c, with a root mean square of 0.63.", "The resistivity times λ is 137 × 10⁻¹⁶ Ω m² in the ab plane and 123 along c, with a harmonic mean of 132.", "The mean plasma frequency is 0.24 eV for the majority spin and 0.58 eV for the minority spin, which add in squares. In these sums the two spins have 0.05 and 0.19 states per eV and atom, with root-mean-square velocities of 0.78 and 1.02 × 10⁵ m/s. With one relaxation time, the current's spin polarisation is 72%, in favour of the minority spin.", "The remaining notes are on the crystal's structure and ground state.", "The magnetic order is undecided, since the lowest states are too close to rank with confidence."]}, "run_times": {"this_property": ["Our DFT code, r²SCAN single point with band energies, 7 runs (30 atoms, 324 k-points, spin-polarised): from 42 s (bands at 30 k-points) to 3.1 min (bands at 320 k-points) on 16 vCPUs (AMD EPYC), summing to 13 min.", "BoltzTraP2, band interpolation and Boltzmann transport, 4 runs (30 atoms): from 3 s (16 bands, 30 irreducible k-points) to 5 s (15 bands, 120 irreducible k-points) on 4 vCPUs (Intel Xeon), summing to 15 s.", "Together these used 3.4 vCPU-hours."]}}